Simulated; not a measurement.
{"formula": "La3CoAl2O9", "space_group": "P-3m1", "property": "phonon spectrum", "method": {"name": "harmonic phonons by finite displacements in r²SCAN+U", "program": "Our DFT code for the forces and phonopy 4.13 for the interpolation, with our own scripts for the force constants and sums", "known_error": "In our tests of r²SCAN, 11 of 136 crystals with a measured structure had an imaginary mode, and in 7 crystals whose lowest mode was at 20i to 73i cm⁻¹, VASP's lay within 9 cm⁻¹ of it."}, "notes": ["The force constants are from frozen waves at 4 distinct wavevectors, on a superlattice that is at least 10 Å across.", "The LO–TO splitting is from Born charges and ε∞ found by perturbation theory in our DFT code with r²SCAN+U.", "The optical frequencies at Γ are without the shift of the longitudinal modes.", "The zone's boundary is listed only where a wave doubles the cell.", "The dispersion's lines are in the reciprocal axes of the conventional cell, and run from Γ up to the wave that doubles the primitive cell. A point with * is interpolated, which is least sure for the lowest branches, and can make a real mode imaginary. At ζ = 0 the longitudinal modes have their shift for that direction.", "A negative frequency is an imaginary one.", "The remaining notes are on the crystal's structure and ground state.", "In a compound of low-spin Fe, Co or Ni without moments, the gap in r²SCAN+U can be too wide as well as too narrow."], "caution": "Some of these results are doubtful; see the notes after them.", "values": {"has_imaginary_modes": true, "most_imaginary_frequency_cm-1": -119, "most_imaginary_at": "A", "highest_frequency_cm-1": 797, "optical_frequencies_at_gamma_cm-1": [100, 125, 125, 126, 126, 133, 135, 139, 147, 147, 151, 153, 153, 154, 154, 290, 291, 291, 383, 386, 386, 397, 397, 408, 408, 408, 417, 450, 450, 470, 470, 504, 516, 543, 543, 614, 614, 656, 659, 659, 773, 793], "highest_longitudinal_frequency_at_gamma_cm-1": 795, "frequencies_at_zone_boundary_cm-1": {"A": [-119, -116, -116, 89, 89, 92, 92, 134, 136, 136, 143, 145, 172, 172, 193, 193, 248, 255, 269, 295, 337, 337, 340, 340, 402, 402, 425, 425, 442, 453, 453, 461, 470, 470, 532, 551, 551, 572, 595, 595, 666, 666, 751, 758, 797], "M": [57, 90, 99, 105, 107, 107, 134, 134, 157, 157, 194, 206, 207, 225, 229, 243, 285, 303, 310, 313, 335, 337, 344, 371, 372, 372, 384, 407, 417, 417, 447, 491, 493, 513, 514, 556, 576, 578, 592, 639, 641, 662, 735, 758, 771], "L": [94, 95, 105, 107, 122, 126, 138, 147, 149, 159, 207, 207, 209, 226, 226, 227, 233, 308, 310, 320, 342, 352, 360, 369, 373, 395, 401, 402, 411, 422, 426, 429, 490, 516, 544, 544, 546, 607, 617, 643, 649, 651, 696, 766, 776]}, "dispersion_cm-1": {"(ζ, 0, 0)": {"ζ = 0": [0, 0, 0, 100, 125, 125, 126, 126, 133, 135, 139, 147, 149, 151, 153, 153, 154, 249, 290, 291, 291, 383, 386, 388, 397, 397, 408, 408, 417, 442, 450, 469, 469, 504, 516, 535, 543, 562, 614, 614, 656, 659, 743, 773, 793], "ζ = 1/4*": [70, 72, 78, 103, 115, 118, 123, 132, 137, 150, 158, 167, 171, 191, 198, 227, 229, 263, 278, 311, 322, 344, 358, 372, 393, 396, 410, 413, 427, 431, 436, 479, 485, 502, 516, 548, 563, 573, 604, 604, 660, 661, 745, 761, 783], "ζ = 1/2": [57, 90, 99, 105, 107, 107, 134, 134, 157, 157, 194, 206, 207, 225, 229, 243, 285, 303, 310, 313, 335, 337, 344, 371, 372, 372, 384, 407, 417, 417, 447, 491, 493, 513, 514, 556, 576, 578, 592, 639, 641, 662, 735, 758, 771]}, "(ζ, ζ, 0)": {"ζ = 0": [0, 0, 0, 100, 125, 125, 126, 126, 133, 135, 139, 147, 149, 151, 153, 153, 154, 249, 290, 291, 291, 383, 386, 388, 397, 397, 408, 408, 417, 442, 450, 469, 469, 504, 516, 535, 543, 562, 614, 614, 656, 659, 743, 773, 793], "ζ = 1/3*": [84, 94, 94, 117, 123, 123, 149, 153, 153, 156, 166, 166, 254, 255, 255, 282, 284, 284, 312, 312, 321, 329, 334, 334, 381, 381, 386, 429, 430, 430, 431, 472, 472, 527, 527, 543, 571, 596, 596, 646, 646, 647, 725, 765, 765], "ζ = 1/2": [57, 90, 99, 105, 107, 107, 134, 134, 157, 157, 194, 206, 207, 225, 229, 243, 285, 303, 310, 313, 335, 337, 344, 371, 372, 372, 384, 407, 417, 417, 447, 491, 493, 513, 514, 556, 576, 578, 592, 639, 641, 662, 735, 758, 771]}, "(0, 0, ζ)": {"ζ = 0": [0, 0, 0, 100, 125, 125, 126, 126, 133, 135, 139, 147, 147, 153, 153, 154, 154, 249, 290, 291, 291, 384, 386, 386, 397, 397, 408, 408, 417, 450, 450, 469, 469, 487, 516, 543, 543, 562, 614, 614, 659, 659, 739, 773, 795], "ζ = 1/4*": [-79, -40, -40, 53, 53, 92, 113, 113, 133, 133, 134, 143, 159, 159, 192, 192, 201, 251, 280, 306, 306, 345, 369, 369, 400, 400, 418, 418, 434, 451, 451, 469, 469, 471, 526, 547, 547, 568, 604, 604, 663, 663, 743, 767, 796], "ζ = 1/2": [-119, -116, -116, 89, 89, 92, 92, 134, 136, 136, 143, 145, 172, 172, 193, 193, 248, 255, 269, 295, 337, 337, 340, 340, 402, 402, 425, 425, 442, 453, 453, 461, 470, 470, 532, 551, 551, 572, 595, 595, 666, 666, 751, 758, 797]}}, "density_of_states": {"bin_width_cm-1": 40, "percent_of_modes": [0, 1, 10, 10, 7, 5, 5, 6, 5, 8, 9, 4, 3, 6, 4, 3, 5, 0, 4, 3], "percent_imaginary": 0.6}, "mean_frequency_cm-1": null, "zero_point_energy_meV_per_atom": null, "vibrational_entropy_J_per_K_mol_atoms": null, "isochoric_heat_capacity_J_per_K_mol_atoms": null}, "structure": {"cell": {"a": 5.355, "c": 6.561}, "sites": [["La", "1a", 0, 0, 0], ["La", "2d", "1/3", "2/3", 0.3386], ["Co", "1b", 0, 0, 0.5], ["Al", "2d", "1/3", "2/3", 0.8378], ["O", "3e", 0.5, 0, 0], ["O", "6i", 0.1676, 0.8324, 0.6678]], "relaxed_in": "r²SCAN+U (U = 2.3 eV on Co)", "starting_structure": "a calculated one from the Alexandria database"}, "ground_state": {"method": "r²SCAN+U", "program": "our DFT code", "energy_above_hull_meV_per_atom": 3, "magnetic_order": "none"}, "notes_on_the_results": {"notes": ["There are imaginary modes at 1 of the 4 wavevectors that were calculated. The lowest calculated mode is 119i cm⁻¹ at A. It has 100% of its kinetic energy on O, and moves the atoms mostly perpendicular to c. O moves furthest. So the crystal would distort at 0 K, unless zero-point motion prevents it. Heat can make such a structure stable, which harmonic phonons can't show.", "The sums over the modes don't count as values, since they need every mode to be real. With every imaginary mode, which is 0.6% of all, taken as a real one of the same size, the sums over the zone give a mean frequency of 361 cm⁻¹, a zero-point energy of 67.2 meV per atom, and at 298 K an entropy of 19.3 and a heat capacity of 19.0 J/(K·mol of atoms). The lowest gap in the spectrum runs from 666 to 696 cm⁻¹."]}, "run_times": {"this_property": ["Our DFT code, r²SCAN+U single point (15 atoms, 144 k-points): 12 s on 4 vCPUs (AMD EPYC).", "Our DFT code, r²SCAN+U single point, 52 runs: from 9 s (15 atoms, 144 k-points) to 32 s (30 atoms, 72 k-points) on 16 vCPUs (AMD EPYC), summing to 17 min.", "Our DFT code, r²SCAN+U DFPT permittivity and Born charges with their ground state (15 atoms, 72 k-points, further k-points of its own for the field's response): 18 s on 16 vCPUs (AMD EPYC).", "phonopy, phonon spectrum and thermal properties from given force constants (15 atoms): 4 s on 4 vCPUs (AMD EPYC).", "phonopy, phonon density of states from given force constants (15 atoms): 3 s on 4 vCPUs (AMD EPYC).", "phonopy, phonon dispersion from given force constants (15 atoms): 2 s on 4 vCPUs (AMD EPYC).", "Together these used 4.5 vCPU-hours."]}}